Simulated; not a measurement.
{"formula": "BaYFe2O5", "space_group": "P4/mmm", "property": "infrared spectrum", "method": {"name": "r²SCAN+U (U = 2.5 eV on Fe), from the harmonic vibrations at Γ and the Born charges, with those charges from Berry phases, and with the electronic permittivity in PBEsol+U (U = 3.5 eV on Fe)", "program": "dft", "known_error": "In our tests of r²SCAN on 200 measured infrared and Raman lines of 41 crystals, half of the frequencies were within 1.6% and nine in ten within 7%, soft ones worst, but no intensity was compared with a measurement; none of those tests was on a magnet."}, "notes": ["By symmetry, the optical modes are 2A1g + B1g + 3Eg, seen in Raman spectra alone; 4A2u + 5Eu, seen in infrared spectra alone; and B2u, seen in neither.", "Only a few kinds of bond are examined in naming a mode's motion, so it may also stretch others.", "The lines are at their harmonic, transverse frequencies, and a negative one is imaginary. Stability away from Γ wasn't calculated. Intensities are areas, averaged over directions and for a mole of the formula as it's written. A relative one has the largest as 100, and is null where symmetry forbids the line. Brackets give the direction of the field that is absorbed. Only the main shares of the kinetic energy are given.", "The remaining notes are on the crystal's structure and ground state.", "A measured crystal that otherwise matches it is reported with a distortion to a lower symmetry, which the calculated one lacks.", "In our tests on oxides, the gap in r²SCAN with a U missed measured ones by 0.5 eV on average, and was about as often too wide as too narrow.", "r²SCAN+U can choose the wrong magnetic order, or give one to a crystal that really has none."], "caution": "Some of these results are doubtful; see the notes after them.", "values": {"infrared_active_lines": 9, "strongest_line_cm-1": null, "as_calculated_for_the_unstable_structure": {"strongest_line_cm-1": null, "its_intensity_km_per_mol": null, "total_intensity_km_per_mol": 18183, "highest_polar_longitudinal_frequency_cm-1": 629, "lines": [{"frequency_cm-1": -215, "symmetry": "A2u (∥ c)", "relative_intensity": 100, "raman_active": false, "kinetic_energy": "O 56%, Fe 30%", "motion": "stretches Fe–O"}, {"frequency_cm-1": 93, "symmetry": "Eu (⊥ c)", "relative_intensity": 0, "raman_active": false, "kinetic_energy": "Ba 59%, Y 32%"}, {"frequency_cm-1": 119, "symmetry": "A2u (∥ c)", "relative_intensity": 0, "raman_active": false, "kinetic_energy": "Ba 60%, Fe 21%, O 18%"}, {"frequency_cm-1": 161, "symmetry": "Eg", "relative_intensity": null, "raman_active": true, "kinetic_energy": "Fe 71%, O 29%"}, {"frequency_cm-1": 165, "symmetry": "Eu (⊥ c)", "relative_intensity": 16, "raman_active": false, "kinetic_energy": "Y 44%, O 27%, Fe 21%"}, {"frequency_cm-1": 194, "symmetry": "B2u", "relative_intensity": null, "raman_active": false, "kinetic_energy": "O 100%"}, {"frequency_cm-1": 229, "symmetry": "A1g", "relative_intensity": null, "raman_active": true, "kinetic_energy": "Fe 92%"}, {"frequency_cm-1": 236, "symmetry": "Eu (⊥ c)", "relative_intensity": 7, "raman_active": false, "kinetic_energy": "O 87%"}, {"frequency_cm-1": 252, "symmetry": "A2u (∥ c)", "relative_intensity": 16, "raman_active": false, "kinetic_energy": "Y 66%, O 28%"}, {"frequency_cm-1": 288, "symmetry": "Eu (⊥ c)", "relative_intensity": 31, "raman_active": false, "kinetic_energy": "O 67%, Fe 32%"}, {"frequency_cm-1": 311, "symmetry": "Eg", "relative_intensity": null, "raman_active": true, "kinetic_energy": "O 76%, Fe 24%"}, {"frequency_cm-1": 341, "symmetry": "A2u (∥ c)", "relative_intensity": 0, "raman_active": false, "kinetic_energy": "O 79%, Fe 20%"}, {"frequency_cm-1": 346, "symmetry": "B1g", "relative_intensity": null, "raman_active": true, "kinetic_energy": "O 100%"}, {"frequency_cm-1": 436, "symmetry": "A1g", "relative_intensity": null, "raman_active": true, "kinetic_energy": "O 92%"}, {"frequency_cm-1": 532, "symmetry": "Eu (⊥ c)", "relative_intensity": 21, "raman_active": false, "kinetic_energy": "O 94%", "motion": "stretches Fe–O"}, {"frequency_cm-1": 534, "symmetry": "Eg", "relative_intensity": null, "raman_active": true, "kinetic_energy": "O 95%", "motion": "stretches Fe–O"}]}}, "structure": {"cell": {"a": 3.931, "c": 7.463}, "sites": [["Ba", "1a", 0, 0, 0], ["Y", "1b", 0, 0, 0.5], ["Fe", "2h", 0.5, 0.5, 0.2726], ["O", "1c", 0.5, 0.5, 0], ["O", "4i", 0, 0.5, 0.312]], "relaxed_in": "r²SCAN+U (U = 2.5 eV on Fe)", "starting_structure": "a calculated one from the Materials Project"}, "ground_state": {"method": "r²SCAN+U", "program": "dft", "energy_above_hull_meV_per_atom": 36, "magnetic_order": "antiferromagnetic"}, "notes_on_the_results": {"notes": ["HSE06 gave no electronic permittivity. The response to a field didn't converge with the k-points of our usual mesh, and no finer one was run. So PBEsol stood in for HSE06, with a U of 3.5 eV on Fe. In our tests PBEsol+U's value was 8 to 34% above HSE06's in seven magnets, and 81% in one with a narrow gap, so it doesn't compare well with another crystal's in HSE06.", "The mode at 215i cm⁻¹ would give the strongest line if its frequency were real. No line or strength counts as a value, since the structure is unstable.", "The Born charges, as means over directions and each element's atoms, are 3.49 for Ba, 2.60 for Y, 4.76 for Fe and −3.12 for O. A line's dipole needn't follow from the mean Born charges, since their principal values run from 2.89 to 4.69 for Ba, from −0.87 to 4.34 for Y, from 3.73 to 6.81 for Fe and from −12.08 to −1.34 for O.", "An imaginary frequency means that in r²SCAN+U the crystal would distort along that vibration. Moving the atoms along the vibration at 215i cm⁻¹ would lower the space group to P4mm.", "The remaining notes are on the crystal's structure and ground state.", "Another structure of this formula, one from the Materials Project in space group Pmma, lies 17 meV per atom below the crystal.", "The lowest calculated mixture of competing phases rests on the fitted energy of Fe, with which that metal's compounds are usually off by 0.1 eV for each of its atoms, and seldom by over 0.3. Alloys and other metal-rich compounds of Fe are left out in r²SCAN+U, and one of them might lower the mixture."]}, "run_times": {"this_property": ["r²SCAN+U finite-difference Γ-point phonons with their ground state (18 atoms, 147 k-points, spin-polarised): 13 min on 16 vCPUs (AMD EPYC).", "r²SCAN+U single point with Berry-phase polarisation, 13 runs (18 atoms, 7×7×7 k-mesh, spin-polarised): 81 s to 5.6 min each on 16 vCPUs, summing to 39 min.", "HSE06 single point (18 atoms, 32 k-points, spin-polarised): 33 s on 16 vCPUs (AMD EPYC).", "HSE06 DFPT permittivity and Born charges with their ground state (18 atoms, 32 k-points, spin-polarised): 2.8 h on 32 vCPUs (AMD EPYC).", "PBEsol+U single point, 2 runs (18 atoms, spin-polarised): 13 s (36 k-points) and 30 s (200 k-points) on 4 vCPUs (AMD EPYC).", "PBEsol+U single point with band energies, 2 runs (18 atoms, 200 k-points, spin-polarised): 13 s (bands at 27 k-points) and 18 s (bands at 61 k-points) on 16 vCPUs (AMD EPYC).", "PBEsol+U single point with band energies (18 atoms, 200 k-points, bands at 5 k-points, spin-polarised): 24 s on 4 vCPUs (AMD EPYC).", "PBEsol+U DFPT permittivity and Born charges with their ground state (18 atoms, 200 k-points, 800-point k-mesh for the field's response in a reduced basis, spin-polarised): 7.1 min on 16 vCPUs (AMD EPYC).", "Together these used 106 vCPU-hours."]}}